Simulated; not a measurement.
{"title": "Selective deposition: a molecule's loss from a full layer of ethanedithiol [1,2-ethanedithiol] on bare Ru(0001), by heat", "notation": "A star marks what is bound to the surface. Where an atom or a bond is called the face's, it may be the layer's.", "scope": "Only a few sorts of loss were searched, and “the by-product” is whatever leaves the layer. The molecule's going back as it came isn't among them. What a scission leaves on the metal wasn't followed further.", "series": [{"series": "Selective deposition: a molecule's loss from a layer of ethanedithiol [1,2-ethanedithiol] on each surface, by heat", "what_changes": "the surface"}, {"series": "Selective deposition: a molecule's loss from a layer of each inhibitor on bare Ru(0001), by heat", "what_changes": "the inhibitor"}], "method": {"slab": "The slab was cut from the bulk crystal, with 4 atomic layers. The lowest 2 are held at the bulk's places. Its pattern was then repeated in a wider cell. It carries a layer of C₂H₅S₂ from ethanedithiol, held by S–Ru bonds (ethanedithiol → C₂H₅S₂* + ½ H₂), with 5 in the cell, or 3.2 per nm². Learned potentials proposed that packing, and it's full by our own criterion. For each sort of loss up to three molecules were tried, from the half that the potential finds better held (or the nearest pairs, for a disulfide), and the easiest is given. A weaker one may go sooner, and the last ones later. For this record DFT relaxed all but the 50 held atoms of the slab's 145 (Ru₁₀₀C₁₀H₂₅S₁₀), in a periodic cell of 13.49 by 13.49 Å at 120° (1.57 nm²) that is 27.5 Å high.", "dft": "Plane-wave PAW DFT, with a cutoff of 510 eV (around which the plane waves fade out), a 2×2 mesh of k-points shifted from Γ by 0.5 and 0.5 of a step, Gaussian smearing of 0.2 eV and a dipole correction. Structures were converged on r²SCAN+rVV10's own forces, to 0.03 eV/Å unless a doubt says otherwise, by our optimiser, in which a learned potential only chooses the next point. Each energy is then a single point with a search for lower electronic states, magnetic ones included. The values in optB88-vdW, rev-vdW-DF2 and RPBE are such single points on r²SCAN+rVV10's structures, and not those methods' own minima or saddles. RPBE has no dispersion term, so can put a state that dispersion binds, as it does a large adsorbed molecule, far too high.", "search_for_reactions": "The sorts of reaction were chosen by rule, from the molecule's groups and the face's sites. Each was searched with the potential PET-MAD (PET-MAD-S 1.6, learned from r²SCAN without spin), with D3(BJ) added, from many conformers at a few sites of each kind, by climbing from half-made bonds and by driving them. DFT followed the likeliest paths of the likeliest sorts, going by their tops and by how firmly their products are held. A product is its own path's, and a lower one may lie at another site. A saddle has a negative curvature in DFT, and was followed down on both sides. No barrier was searched for between the layer and a path's own start. A lower path, or another reaction altogether, may exist.", "warnings": "The optimiser's points go through the program's interface for dynamics, which can warn of a trajectory's energy whenever the search jumps to an unrelated structure. A real change of electronic state at a given structure shows against its single point, and is then listed as a doubt.", "states": "All of these are r²SCAN+rVV10's, unless a key names another method. An atom's number is its place in the cell, and a bonded neighbour is any atom within about 1.3 times the sum of the covalent radii, which at a saddle can be a mere contact. Energies count from the surface before the step, with any arriving gas far away. An imaginary wavenumber is from DFT's curvature along a direction that the optimiser's model gave, so its size is a lower limit. The dipole is the whole cell's, and is positive where its positive end is on top. Lists of vibrations hold the other atoms still, and so can give a smaller imaginary one. Positions are those of the molecule and the atoms that hold it, with the vacuum along +z."}, "known_errors": ["This method's transition states missed our check against measurements: r²SCAN+rVV10 put 18 of 19, mostly of small molecules on silicon and metals, lower against the gas than experiments do, and was off by 0.38 eV on average (76% of their mean size, or 3.7 decades in a rate at 250 °C), and rev-vdW-DF2 by 0.30 eV (59%). A second check judged r²SCAN+rVV10's mean errors by pass marks that we fixed beforehand. Its measurements are mostly of small molecules, and its desorptions mostly of weakly bound ones, near 200 K. The 55 free-energy barriers to desorption from metals were 22% off, mostly too high, which passes, but is no better than guessing one value for all (rev-vdW-DF2 was 30% off, mostly too low, and misses). Without Au and Ag r²SCAN+rVV10's error is 32%, which would miss. The 31 on bare oxides and graphite were 18% off, which passes (rev-vdW-DF2 was 29% off, and misses). The 20 prefactors of desorption were 1.5 decades off, mostly too high, which only just passes, but is no better than guessing one value for all. The 16 free-energy barriers to a first reaction on metals were 26% off, mostly too low, which misses (rev-vdW-DF2 was 26% off, mostly too low, and misses). The 14 free-energy barriers to a layer's decomposition on metals were 51% off, mostly too high, which misses, and is no better than guessing one value for all (rev-vdW-DF2 was 50% off, and misses). The worst was four times too high, in a perfect layer that left its fragments no free site, and 3 more layers gave no value. The 10 chances that a precursor reacts at a collision were 4.2 decades off, too high in 8, which misses, and is no better than guessing one value for all (rev-vdW-DF2 was 4.0 decades off, too high in 8, and misses). About half of those references are our estimates from the dose that saturates a face, whereas the calculation is for its best site. The 12 chances that H₂ or CH₄ reacts at a collision with a metal were 1.6 decades off, too high in 12, which passes (rev-vdW-DF2 was 1.0 decades off, too high in 10, and passes). The 43 full layers' densities were 27% off, which misses. On metals the outcome was right for 42 of 43 molecules that react on heating, and 18 of 27 that leave whole, which misses. Another 5 of its slowest cases hadn't ended. No rate was checked for a precursor of Mo, Ru or Hf, on a native oxide, or for any precursor on a layer.", "Outside the rates, energies are electronic ones, extrapolated to no smearing, with no zero-point, thermal or entropy terms and no spin–orbit coupling. They hold for this slab and coverage, and the slab's size wasn't varied for this case.", "The layer is one small, perfect patch, and its neighbours' rearranging adds noise to every energy. A molecule beside a gap, a step or an earlier loss may go much sooner. One that has made further bonds to the face or to its neighbours, which this layer leaves out, may go much later.", "These are calculated steps on ideal slabs, and no forecast of whether or where a film grows, even where the methods agree. A rule that we built on such steps called 22 of 50 published cases of selective deposition rightly (44%), where always saying “no selectivity” gets 25."], "doubts": ["Some of these results are doubtful; see the notes after them."], "reactions": [{"sort": "S–C scission, with which other bonds in the layer change too", "equation": "C₂H₅S₂* → C₂H₄ + HS* + S*", "reacting_bonds": {"where_the_path's_search_began": "with the C brought to a Ru atom bonded to nine Ru and two S, for the first molecule that was tried", "bonds_to_break": ["S122–C121"], "pairs_that_the_search_drew_together": ["C121–Ru79"], "bonds_free_to_break_or_stay": ["S119–Ru79", "S119–Ru80", "S119–Ru100"]}, "outcome": "One saddle was found on the path.", "doubts": ["Some of these results are doubtful; see the notes after them."], "values": [{"quantity": "energy of the highest saddle, from the surface before it", "eV": {"r²SCAN+rVV10": 0.27, "optB88-vdW": 0.11, "rev-vdW-DF2": 0.16, "RPBE": 0.04}, "agreement": "The slab's 3 methods with dispersion agree on the sign, and span 0.16 eV, or 59% of r²SCAN+rVV10's value. RPBE, without dispersion, has the same sign as r²SCAN+rVV10."}, {"quantity": "reaction energy with all the products on the surface, from the surface before it", "eV": {"r²SCAN+rVV10": -1.34, "optB88-vdW": -1.56, "rev-vdW-DF2": -1.4, "RPBE": -1.85}, "agreement": "The slab's 3 methods with dispersion agree on the sign, and span 0.22 eV, or 16% of r²SCAN+rVV10's value. RPBE, without dispersion, has the same sign as r²SCAN+rVV10."}], "states": [{"state": "the path's start", "is": "a minimum", "energy_eV": 0.0, "lengths_Å": {"S122–C121": 1.87, "C121–Ru79": 3.33, "S119–Ru79": 2.84, "S119–Ru80": 2.34, "S119–Ru100": 2.33}}, {"state": "the saddle", "is": "a saddle", "energy_eV": 0.27, "lengths_Å": {"S122–C121": 2.14, "C121–Ru79": 3.65, "S119–Ru79": 2.73, "S119–Ru80": 2.36, "S119–Ru100": 2.32}, "imaginary_wavenumber_per_cm": 342, "bonded_neighbours_Å": {"Ru79": "S122 2.28, S119 2.73, 9 Ru at 2.61 to 2.74", "Ru80": "S119 2.36, 9 Ru at 2.57 to 2.73", "Ru100": "S119 2.32, 9 Ru at 2.57 to 2.73", "S119": "H123 1.38, C120 2.15, Ru100 2.32, Ru80 2.36, Ru79 2.73", "C121": "H126 1.09, H127 1.09, C120 1.44, S122 2.14", "S122": "C121 2.14, Ru79 2.28, Ru78 2.32, Ru83 2.39"}, "bader_charges_e": {"Ru79": 0.12, "Ru80": 0.07, "Ru100": 0.08, "S119": -0.19, "C121": -0.04, "S122": -0.47}, "work_function_eV": 2.56, "dipole_e_Å": 2.22}, {"state": "the path's end", "is": "a minimum", "energy_eV": -1.34, "lengths_Å": {"S122–C121": 3.87, "C121–Ru79": 5.36, "S119–Ru79": 2.99, "S119–Ru80": 2.41, "S119–Ru100": 2.41}, "bonded_neighbours_Å": {"Ru79": "S122 2.36, 9 Ru at 2.58 to 2.72", "Ru80": "S119 2.41, 9 Ru at 2.56 to 2.76", "Ru100": "S119 2.41, 9 Ru at 2.57 to 2.74", "S119": "H123 1.37, Ru100 2.41, Ru80 2.41", "C121": "H126 1.08, H127 1.09, C120 1.33", "S122": "Ru83 2.34, Ru78 2.34, Ru79 2.36"}, "bader_charges_e": {"Ru79": 0.13, "Ru80": 0.09, "Ru100": 0.09, "S119": -0.35, "C121": -0.04, "S122": -0.62}, "work_function_eV": 2.83, "dipole_e_Å": 1.99, "other_bonds_since_the_reactants": "S119–C120 parted"}], "vibrations_at_its_top": {"method": "r²SCAN+rVV10, harmonic, with imaginary wavenumbers written as negative", "moving_atoms": "C2H5S2", "zero_point_energy_less_the_reactants_eV": -0.07, "wavenumbers_per_cm": [3173, 3143, 3081, 3067, 2289, 1467, 1432, 1244, 1127, 1032, 968, 952, 886, 846, 660, 529, 466, 321, 280, 245, 232, 215, 211, 133, 101, 64, -348]}, "positions_Å": {"the saddle": "Ru78 6.77 0.77 12.32; Ru79 4.06 0.77 12.34; Ru80 1.36 0.74 12.32; Ru83 5.41 3.13 12.33; Ru100 2.72 -1.54 12.30; S119 2.36 -0.26 14.20; C120 3.47 0.09 16.00; C121 4.83 0.56 15.90; S122 5.39 1.48 14.05; H123 1.42 -0.85 15.01; H126 5.07 1.43 16.51; H127 5.59 -0.21 15.90", "the path's end": "Ru78 6.75 0.78 12.32; Ru79 4.09 0.79 12.31; Ru80 1.37 0.72 12.32; Ru83 5.40 3.10 12.32; Ru100 2.70 -1.51 12.31; S119 2.19 -0.32 14.34; C120 6.33 -1.82 17.70; C121 5.78 -0.73 17.17; S122 5.44 1.58 14.08; H123 1.06 -0.96 14.77; H126 5.39 0.07 17.78; H127 5.69 -0.61 16.09"}, "notes_on_the_results": {"doubts": ["By the path's end, S119–C120 parted too. The energies include that."]}}], "other_sorts_that_were_searched": [{"sort": "loss of an alkene", "equation": "C₂H₅S₂* → C₂H₄S + S* + H*", "outcome": "The potential ranked it behind those above, so DFT didn't follow it."}], "rates": {"about": "Rates are by transition-state theory, from each named method's energies on r²SCAN+rVV10's structures, with a value for each temperature. The spread is the range of the methods' logarithms. rev-vdW-DF2 and optB88-vdW are close kin, so their agreement shows little. Gases are ideal, with their translation, rigid rotation, symmetry number and spin. Calculated vibrations are r²SCAN+rVV10's harmonic ones, of the whole molecule and of the surface's light atoms that it engages. A small imaginary one counts as real, and any under 50 cm⁻¹ is raised to that. Estimated vibrations come from a rule of ours, which turns a gas's rigid motions into soft vibrations and is fitted to calculated ones, so their prefactors are only typical ones. On 919 calculated states, most of them outside that fit, it misses the free energy's thermal part by 12% on average (about 13-fold in a rate at 280 °C), and by far more with bulky ligands, so it's shifted to match a like calculated state where there is one. “At once” marks a constant over kT/h, about 10¹³ s⁻¹, where this theory fails and no spread is given. A reaction's rate is how fast an unreacted site is converted for good, if that were its only reaction. A product can fall back until its by-product leaves, or until a further step uses it up, which is assumed to take a second. Only the time that a site spends unreacted is counted, so a rate can exceed that step's. Tunnelling, other conformers and a weakly bound molecule's free gliding are left out, so the spread isn't the whole error. These are single steps on an ideal face, and not rates of growth.", "celsius": [150, 250, 350, 450], "reactions": [{"equation": "C₂H₅S₂* → C₂H₄ + HS* + S*", "note": "By r²SCAN+rVV10 at 450 °C its product mostly falls back, so its rate rests on the assumed further step, and would be higher if that is quicker, as when its parts move apart on the metal or one of them desorbs.", "vibrations": "calculated and estimated", "over_its_transition_state": {"log10_prefactor_per_second_at_250_C": 13.9, "arrhenius_activation_energy_eV_at_250_C": {"r²SCAN+rVV10": 0.26, "rev-vdW-DF2": 0.14, "optB88-vdW": 0.09}, "log10_rate_constant_per_second": {"r²SCAN+rVV10": [10.9, 11.4, 11.8, 12.1], "rev-vdW-DF2": [12.2, 12.5, 12.8, 12.9], "optB88-vdW": [12.8, 13.0, "at once", "at once"], "spread": [1.9, 1.6, null, null]}}, "log10_reverse_rate_constant_per_second": {"r²SCAN+rVV10": [-6.3, -2.6, 0.0, 1.9], "rev-vdW-DF2": [-5.6, -2.0, 0.5, 2.3], "optB88-vdW": [-7.0, -3.1, -0.4, 1.5], "spread": [1.4, 1.1, 0.9, 0.8]}, "log10_rate_of_first_reaching_its_product_per_site_per_second": {"r²SCAN+rVV10": [10.9, 11.4, 11.8, 12.1], "rev-vdW-DF2": [12.2, 12.4, 12.6, 12.7], "optB88-vdW": [12.6, 12.7, 12.8, 12.9], "spread": [1.7, 1.3, 1.0, 0.8]}, "log10_rate_per_site_per_second": {"r²SCAN+rVV10": [10.9, 11.4, 11.5, 10.2], "rev-vdW-DF2": [12.2, 12.4, 12.1, 10.6], "optB88-vdW": [12.6, 12.7, 12.7, 11.7], "spread": [1.7, 1.3, 1.2, 1.5]}}]}, "notes_on_the_results": {"doubts": ["In C₂H₅S₂* → C₂H₄ + HS* + S* nothing was followed to the gas. Its products lie where the path ended, which may be far above their lowest places. So the molecule may decompose nearly as fast as it crosses that top.", "Its molecules also rest on the face by a fully bonded N, O or S. Scissions at that atom weren't searched, so the layer may go far sooner than this."]}, "run_times": ["r²SCAN+rVV10 relaxation, with the learned potential PET-MAD choosing the steps (145 atoms): 363 s on 16 vCPUs (Intel Xeon).", "r²SCAN+rVV10 single point, with a search for lower electronic states, 4 runs (145 atoms): 1,928 to 4,460 s each on 16 vCPUs (AMD EPYC, Intel Xeon).", "search for the step's paths with the learned potential PET-MAD and D3(BJ), 2 runs (145 atoms): 2,226 to 8,689 s each on 32 vCPUs (AMD EPYC, Intel Xeon).", "r²SCAN+rVV10 search for saddles and their ends in the DFT code, with the learned potential PET-MAD choosing the steps (145 atoms): 5,741 s on 16 vCPUs (Intel Xeon).", "rev-vdW-DF2 single point, with a search for lower electronic states (145 atoms): 982 s on 16 vCPUs (AMD EPYC).", "optB88-vdW single point, with a search for lower electronic states (145 atoms): 1,073 s on 16 vCPUs (Intel Xeon).", "RPBE single point, with a search for lower electronic states (145 atoms): 1,159 s on 16 vCPUs (Intel Xeon).", "rev-vdW-DF2 single points on 2 structures in the DFT code, with a search for lower electronic states (145 atoms): 1,809 s on 16 vCPUs (AMD EPYC).", "optB88-vdW single points on 2 structures in the DFT code, with a search for lower electronic states (145 atoms): 2,519 s on 16 vCPUs (Intel Xeon).", "RPBE single points on 2 structures in the DFT code, with a search for lower electronic states (145 atoms): 4,334 s on 16 vCPUs (Intel Xeon).", "r²SCAN+rVV10 force constants by finite differences in the DFT code, 2 runs (145 atoms): 9,207 to 9,394 s each on 16 vCPUs (Intel Xeon)."]}